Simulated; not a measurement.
{"formula": "Ca2LaSbN", "space_group": "P4/mmm", "property": "orbital make-up of the electronic states", "method": {"name": "r²SCAN, with Löwdin's projections of the states", "program": "our DFT code", "known_error": "In our tests on 61 crystals, our DFT code and VASP agreed within 0.05 eV on a centre and 1 point on a share nine times in ten, but another choice of orbitals often changes a share by 10 to 60% of itself, and typically moves a centre by 0.1 eV, or by 0.3 for an early metal's d and 0.7 for a metal's p."}, "notes": ["Our DFT code projects the states on free atoms' orbitals, made orthogonal by Löwdin's method, and our own script averages over energy, so counts and shares are approximate.", "A shell's centre is the mean energy of the middle 80% of its filled states, over all its element's atoms, and its marks are the means around their 10% and 90% points. Its count includes its share of the bonds, so a formally empty shell has one too.", "What a shell has below the lowest energy that is counted, as in the 2s bands of N, O and F, is left out, so its count can be short.", "Energies are from the Fermi level, and states are counted down to −12 eV, or −17 for Sb 5s. A shell may have gaps between its marks, so its centre is a mean and needn't be a level. Weight in a distant band can pull a mark far out, and the centre too.", "Densities of states are of both spins, and are converged to about 5%, except beside narrow peaks and in dips. Those at the Fermi level are averaged over about 0.1 eV, so beside a steep edge they take in its tail.", "The rest of the states lies in shells that aren't named, such as most elements' outer s, or in no orbital, as between the atoms. Most metals' empty p shells aren't projected on, so their neighbours' counts and shares take in part of that weight.", "The empty d shell of Ca is projected on for the shares, and not for the counts.", "The d shells of Ca and La are wide enough to take in part of the neighbours' states, so their weight in the filled states and at the Fermi level can be too high.", "The f shell of La is empty in the free atom, so its count is mixed in from other states, and its weight in the filled states and at the Fermi level depends much on the projection.", "These states are calculated without spin–orbit coupling, which would split Sb 5p."], "structure": {"cell": {"a": 4.901, "c": 5.013}, "sites": [["Ca", "2e", 0, 0.5, 0.5], ["La", "1a", 0, 0, 0], ["Sb", "1c", 0.5, 0.5, 0], ["N", "1b", 0, 0, 0.5]], "relaxed_in": "r²SCAN", "starting_structure": "a calculated one from the Alexandria database"}, "values": {"filled_shells": {"La 5d": {"electrons_per_atom": 2.2, "centre_eV": -2.96, "lower_mark_eV": -6.0, "upper_mark_eV": -0.3}, "La 4f": {"electrons_per_atom": 0.2, "centre_eV": -2.66, "lower_mark_eV": -3.9, "upper_mark_eV": -0.5}, "Sb 5s": {"electrons_per_atom": 1.6, "centre_eV": -10.11, "lower_mark_eV": -10.3, "upper_mark_eV": -9.9}, "Sb 5p": {"electrons_per_atom": 4.3, "centre_eV": -3.34, "lower_mark_eV": -4.4, "upper_mark_eV": -2.7}, "N 2p": {"electrons_per_atom": 4.5, "centre_eV": -3.49, "lower_mark_eV": -4.5, "upper_mark_eV": -2.4}}, "states_at_the_fermi_level_per_eV_per_atom": 0.43, "mean_states_per_eV_per_atom_in_ranges_from_the_fermi_level": {"−1.5 to 0 eV": 0.13, "−0.3 to 0 eV": 0.33, "0 to 0.3 eV": 0.56, "0 to 1.5 eV": 1.03}, "shares_at_the_fermi_level_percent": {"La 5d": 45, "Ca 3d": 40, "La 4f": 4, "Sb 5p": 3, "N 2p": 1, "Sb 5s": 1, "the rest": 7}, "states_at_the_fermi_level_per_eV_per_atom_of_its_element": {"Ca 3d": 0.43, "La 5d": 0.97, "La 4f": 0.081, "Sb 5s": 0.012, "Sb 5p": 0.055, "N 2p": 0.024}}, "ground_state": {"method": "r²SCAN", "program": "our DFT code", "energy_above_hull_meV_per_atom": 58, "magnetic_order": "none"}, "notes_on_the_results": {"notes": ["Within 1.5 eV of the Fermi level the density of states, per eV and atom and averaged over about 0.1 eV, is highest (1.50) at the upper end of that range. Within 1.5 eV of the Fermi level it is lowest (0.013) at the lower end of that range."]}, "run_times": {"this_property": ["Our DFT code, r²SCAN single point with density of states, 2 runs (5 atoms, 7×7×7 k-mesh, 2,548-point k-mesh for the density of states): 25 to 33 s each on 4 vCPUs (AMD EPYC).", "Of these, the runs added for the analysis of the shells (methods run: r²SCAN) used 1.7 vCPU-minutes.", "Of these, the runs added for the analysis of the Fermi level (methods run: r²SCAN) used 2.2 vCPU-minutes.", "A calculation may also rest on runs that weren't added for it."]}}